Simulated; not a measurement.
{"formula": "CsBe2NpCl8", "space_group": "R-3", "property": "effective masses", "method": {"name": "r²SCAN+rVV10 without spin–orbit coupling or phonons, as the bare bands' conductivity masses, averaged over each edge's carriers at 300 K", "program": "The DFT code and BoltzTraP2 26.3.1"}, "notes": ["A carrier's mass is the harmonic mean over directions.", "The distance to the next band is the least at one k-point, among the states within 0.1 eV of the edge.", "A density-of-states mass is that of one band with both spins which would hold as many carriers.", "The moments are held in their order, which a real crystal may have lost at 300 K. Another order, even of nearly the same energy, can halve or double a heavy mass.", "Values are capped at 50 mₑ. A heavier mass is only rough, and the interpolation's noise can make it far too light.", "In reality an actinide's 5f bands are much changed by spin–orbit coupling and by correlation, which are left out, so the figures for any edge that is made of them are only a rough guide.", "Coordinates of k are in the reciprocal axes of the conventional cell.", "The remaining notes are on the crystal's structure and ground state.", "A partly filled 5f shell has several states in r²SCAN, and a calculation can end in one that is up to 0.1 eV per atom above the lowest, with another gap and another ranking of the magnetic orders.", "The ground state's moments on neptunium are the spins alone, without the orbital moments that spin–orbit coupling brings. The real moments on neptunium, and their order, may be quite different, or they may vanish.", "r²SCAN puts the filled 5f levels of neptunium too high and the empty ones too low, so the real gap may be much wider than r²SCAN's, as it was by 1.5 to 2 eV in our tests of three dioxides.", "r²SCAN+rVV10 can choose the wrong magnetic order, or give one to a crystal that really has none."], "caution": "Some of these results are doubtful; see the notes after them.", "values": {"electron_mass_mₑ": "over 50", "electron_masses_by_direction_mₑ": {"in the ab plane": "over 50", "along c": "over 50"}, "electron_density_of_states_mass_mₑ": 22, "effective_density_of_conduction_states_at_300_K_per_cm3": 2.6e+21, "conduction_bottom_at": "zone-boundary point k = (0, 0.5, 1)", "distance_to_the_next_conduction_band_of_its_spin_eV": 0.12, "distance_to_the_conduction_bottom_of_the_other_spin_eV": 0.8, "hole_mass_mₑ": "over 50", "hole_masses_by_direction_mₑ": {"in the ab plane": "over 50", "along c": "over 50"}, "hole_density_of_states_mass_mₑ": 19, "effective_density_of_valence_states_at_300_K_per_cm3": 2.1e+21, "valence_top_at": "Γ", "distance_to_the_next_valence_band_of_its_spin_eV": 0.11, "distance_to_the_valence_top_of_the_other_spin_eV": 1.53}, "structure": {"cell": {"a": 6.218, "c": 27.868}, "sites": [["Cs", "3a", 0, 0, 0], ["Be", "6c", 0, 0, 0.253], ["Np", "3b", 0, 0, 0.5], ["Cl", "6c", 0, 0, 0.3223], ["Cl", "18f", 0.0141, 0.3165, 0.7743]], "relaxed_in": "r²SCAN+rVV10", "starting_structure": "a calculated one from the Alexandria database"}, "ground_state": {"method": "r²SCAN+rVV10", "program": "dft", "energy_above_hull_meV_per_atom": 55, "magnetic_order": "ferromagnetic", "kind_of_order_is_decided_in_this_method": false}, "notes_on_the_results": {"notes": ["Electrons, whose edge lies at the zone-boundary point k = (0, 0.5, 1): 450 mₑ in the ab plane and 3100 along c, with a harmonic mean of 630. Their density-of-states mass, that of one band with both spins which would hold as many carriers as all their valleys do, is 21.9 mₑ. At the edge's own wavevector, the next band of its spin lies 0.13 eV higher. Among the states within 0.1 eV of the edge, that vertical distance falls to about 0.12 eV. The other spin's edge lies about 0.80 eV higher.", "The valence band comes within 0.02 eV of its top at the zone-boundary point k = (0, 0.5, 1) too.", "Holes, whose edge lies at Γ: 690 mₑ in the ab plane and 470 along c, with a harmonic mean of 600. Their band comes within 0.02 eV of that edge at the zone-boundary point k = (0, 0.5, 1), where the gap counts as direct. Their density-of-states mass, that of one band with both spins which would hold as many carriers as all their valleys do, is 19.1 mₑ. At the edge's own wavevector, the next band of its spin lies 0.13 eV lower. Among the states within 0.1 eV of the edge, that vertical distance falls to about 0.11 eV. The other spin's edge lies about 1.53 eV lower.", "The gap of these bands, 1.94 eV, is well under HSE06's, 3.88, so their edges may be other states than the real ones, or have other shapes.", "The remaining notes are on the crystal's structure and ground state.", "The crystal's relaxation moved far from the starting structure.", "The magnetic order is undecided, since the lowest states are too close to rank with confidence."], "on_the_method": {"known_error": "We have no test on magnets or on bands as narrow as its electrons' and holes', whose masses depend strongly on the functional, and whose real carriers often hop as small polarons."}}, "run_times": {"this_property": ["r²SCAN+rVV10 single point with band energies, 4 runs (12 atoms, 200 k-points, spin-polarised): from 51 s (bands at 40 k-points) to 1.8 min (bands at 320 k-points) on 16 vCPUs (Intel Xeon), summing to 5.3 min.", "BoltzTraP2, band interpolation and Boltzmann transport (12 atoms, 7 bands, 35 irreducible k-points): 5 s on 4 vCPUs (AMD EPYC).", "Together these used 86 vCPU-minutes."]}}